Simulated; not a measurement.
{"formula": "YRuPdGe2", "space_group": "I-4m2", "property": "plasma frequency and Fermi velocity", "method": {"name": "r²SCAN", "program": "The DFT code and BoltzTraP2 26.3.1", "known_error": "In our tests on 28 metals, its plasma frequencies missed the measured ones by 13% in the median and were mostly too high, most of all in the magnets Fe and FeSn, at 1.7 and 2.6 times the measured."}, "notes": ["BoltzTraP2 interpolated the bands from 210 irreducible k-points. The sums over the Fermi surface are at 300 K, without spin–orbit coupling. The plasma frequency is Drude's, unscreened. All electrons are taken to have one mean free path λ, which isn't calculated. Correlations that make electrons heavier are left out."], "values": {"plasma_frequency_eV": 3.9, "rms_fermi_velocity_1e5_m_per_s": 4.54, "resistivity_times_mean_free_path_1e-16_ohm_m2": 16.9, "lowest_plasma_frequency_eV": 3.32, "highest_plasma_frequency_eV": 4.85, "resistivity_times_mean_free_path_along_best_axis_1e-16_ohm_m2": 12.1, "resistivity_times_mean_free_path_along_worst_axis_1e-16_ohm_m2": 21.1}, "structure": {"cell": {"a": 4.119, "c": 10.424}, "sites": [["Y", "2a", 0, 0, 0], ["Ru", "2c", 0, 0.5, 0.25], ["Pd", "2d", 0, 0.5, 0.75], ["Ge", "4e", 0, 0, 0.3795]], "relaxed_in": "r²SCAN", "starting_structure": "a calculated one from the Alexandria database"}, "ground_state": {"method": "r²SCAN", "program": "dft", "energy_above_hull_meV_per_atom": 23, "magnetic_order": "none"}, "notes_on_the_results": {"notes": ["The plasma frequency is 3.32 eV in the ab plane and 4.85 along c, with a root mean square of 3.90. On their own k-mesh, these sums have 0.50 states per eV and atom at the Fermi level.", "The resistivity times λ is 21.1 × 10⁻¹⁶ Ω m² in the ab plane and 12.1 along c, with a harmonic mean of 16.9."]}, "run_times": {"this_property": ["r²SCAN single point with band energies, 3 runs (5 atoms, 512 k-points): from 15 s (bands at 89 k-points) to 28 s (bands at 320 k-points) on 4 vCPUs (AMD EPYC), summing to 62 s.", "BoltzTraP2, band interpolation and Boltzmann transport, 2 runs (5 atoms, 3 bands): 7 s (89 irreducible k-points) and 8 s (210 irreducible k-points) on 4 vCPUs (AMD EPYC).", "Together these used 5.1 vCPU-minutes."]}}